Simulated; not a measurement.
{"formula": "Co2Pt", "space_group": "C2/m", "property": "band gap", "method": {"name": "HSE06, without phonons or spin–orbit coupling", "program": "dft", "known_error": "In our tests HSE06 closed several narrow gaps, of up to 0.3 eV, and an optical one of 0.75 eV. A zero can also be false where the real crystal has a lower symmetry."}, "notes": ["The remaining notes are on the crystal's structure and ground state.", "r²SCAN puts the magnetic metals Cr, Fe and Co too low in energy beside many of their compounds, so one that has been made can seem unstable, most of all where that element is among its competing phases.", "r²SCAN can give a metal moments that are too large, or that the real one lacks, and can choose the wrong order."], "structure": {"cell": {"a": 9.194, "b": 2.741, "c": 6.276, "beta": 108.66}, "sites": [["Co", "4i", 0.0319, 0, 0.2479], ["Co", "4i", 0.3533, 0, 0.971], ["Pt", "4i", 0.3318, 0, 0.3777]], "relaxed_in": "r²SCAN", "starting_structure": "a calculated one from the Alexandria database"}, "values": {"band_gap_eV": 0.0}, "ground_state": {"method": "r²SCAN", "program": "dft", "energy_above_hull_meV_per_atom": 40, "band_gap_eV": 0.0, "band_gap_with_spin_orbit_eV": 0.0, "magnetic_order": "ferromagnetic"}, "notes_on_the_results": {"notes": ["Neither spin has a gap at the Fermi level in HSE06."]}, "run_times": {"this_property": ["HSE06 single point with band energies (6 atoms, 225 k-points, bands at 13 k-points, spin-polarised): 50 s on 16 vCPUs (AMD EPYC).", "HSE06 single point (6 atoms, 225 k-points, spin-polarised): 51 s on 16 vCPUs (AMD EPYC).", "Together these used 27 vCPU-minutes."]}}